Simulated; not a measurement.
{"formula": "CaVO3", "space_group": "C2/m", "property": "surface energy and work function", "of": {"face": "(1 1 0)", "terminations": ["half a plane of O, with Ca at 0.12 Å beneath it as cut", "half a plane of O, with V at 0.92 Å beneath it as cut"]}, "method": {"name": "r²SCAN on a slab", "program": "dft", "known_error": "In our r²SCAN tests on four faces of Fe and Ni, work functions were 0.25 to 1.0 eV too low, and Fe's mean surface energy matched measurement; other magnets' are untested."}, "notes": ["The slab was started in the crystal's magnetic order, and no other was tried at the face.", "The surface stress is rough: in our test on one face of a metal, it went from 0.8 to 1.9 N/m with the mesh and the thickness.", "The moments are sizes, for each element's outermost atoms, however deep those lie. Each is within a sphere whose radius is about 0.4 of its atom's shortest bond, so a change in that bond at the face changes the value by that alone.", "The cut leaves half of one plane on each side, and a face that ends in a whole plane can have very different values.", "The cut breaks 24.4 Ca–O (2.44 to 2.90 Å) and 12.2 V–O (1.89 to 1.92 Å) bonds per nm², for the two new faces together.", "The slab's two sides differ, so its energy and stress are their means, and any pair of numbers is in the order of the terminations.", "The slab's atoms weren't shaken in DFT, so any distortion that orders the orbitals at the face may have been missed. In our tests with a U on six faces whose ions have a choice of orbitals, shaking lowered two surface energies, by 12 and 23%.", "The slab is bare and stoichiometric. A learned potential (PET-OMat) chose its cut and starting positions, from which r²SCAN relaxed it, with its middle held. A reconstruction may have been missed, and no other thickness was tried.", "The remaining notes are on the crystal's structure and ground state.", "Without a U, r²SCAN can turn an insulating oxide or halide with moments into a metal.", "r²SCAN can give a metal moments that are too large, or that the real one lacks, and can choose the wrong order."], "caution": "Some of these results are doubtful; see the notes after them.", "values": {"mean_surface_energy_J_per_m2": 1.28, "work_function_eV": [2.84, 5.8], "mean_tensile_surface_stress_averaged_over_directions_N_per_m": -1.7, "outer_atoms_move_out_from_slab_middle_A": [{"O": -0.46}, {"O": 0.4}], "moment_within_spheres_of_topmost_atoms_μB": [{"V": 0.29}, {"V": 0.09}], "their_moment_within_spheres_in_the_crystal_μB": [{"V": 0.8}, {"V": 0.82}]}, "structure": {"cell": {"a": 7.541, "b": 7.474, "c": 5.333, "beta": 134.71}, "sites": [["Ca", "4i", 0.2419, 0, 0.4929], ["V", "4e", 0.25, 0.25, 0], ["O", "4g", 0, 0.21, 0], ["O", "4h", 0, 0.214, 0.5], ["O", "4i", 0.3212, 0, 0.0666]], "relaxed_in": "r²SCAN", "starting_structure": "a calculated one from the Alexandria database", "slab": {"atoms": 60, "thickness_A": 13.1, "surface_cell": {"a": 5.33, "b": 9.22, "gamma": 90.2}}}, "ground_state": {"method": "r²SCAN", "program": "dft", "energy_above_hull_meV_per_atom": 7, "magnetic_order": "ferromagnetic"}, "notes_on_the_results": {"notes": ["Relaxing moves O atoms by up to 1.4 Å, so the values are of a face that has rearranged, and may no longer end as it was cut.", "In r²SCAN+U (U = 1 eV on V) the crystal has a gap of 0.21 eV. Here it's relaxed and cut without the U, which our slabs keep only for closed shells, or for magnets with a clear gap. The slab's d or f electrons may still have settled in other orbitals than the crystal's, which isn't checked directly.", "Another cut of this face gives 1.24 J/m², as the mean of its two sides.", "Another cut of this face gives 1.37 J/m², as the mean of its two sides.", "The remaining notes are on the crystal's structure and ground state.", "The crystal's structure is within 0.1 Å of space group Imma.", "The crystal's relaxation began in space group P-1 with 10 atoms in the primitive cell, and ended within 0.03 Å of the higher symmetry of space group C2/m.", "The crystal lies 7 meV per atom above another structure of this formula, one from the Materials Project in space group Pnma."]}, "run_times": {"this_property": ["The learned potential PET-OMat, first guess at the structure, which DFT may not use (10 atoms): 8 s on 4 vCPUs (AMD EPYC).", "The learned potential PET-OMat, screening and relaxations of candidate slabs, 3 runs (at most 96 atoms): from 3.1 min (1 face) to 4.5 min (12 faces) on 16 vCPUs (AMD EPYC), summing to 12 min.", "r²SCAN relaxation in a fixed cell, 6 runs (spin-polarised, cell with vacuum): from 2.6 min (30 atoms, 49 k-points, 9 steps) to 7.8 min (60 atoms, 28 k-points, 13 steps) on 16 vCPUs (AMD EPYC), summing to 33 min.", "r²SCAN single point, 11 runs (spin-polarised): from 64 s (10 atoms, 1,815 k-points) to 8.3 min (60 atoms, 66 k-points, cell with vacuum) on 16 vCPUs (AMD EPYC), summing to 41 min.", "Together these used 23 vCPU-hours.", "These runs were for 6 cuts of its faces together."]}}